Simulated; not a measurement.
{"material": "amorphous SiO₂/largely crystalline HfO₂ with an oxide layer of 50% B and 50% Bi", "family": "dipole layers between amorphous silica and largely crystalline hafnia", "design": {"dopant": "Bi", "codopant": "B", "share": 50}, "added_cations_1e14_per_cm2": {"B": 3.63, "Bi": 3.63}, "method": "Learned potentials made this structure. NEP89 quenched the two films, and PET-MAD relaxed them, and then, with every mass set to 25 u, melted the middle of the stack at 5000 K, held it at 3200 K for 4.5 ps, cooled it to 1400 K in 9 ps and then to 100 K, and relaxed it. r²SCAN at 500 eV (PAW, Γ point, dipole correction) then relaxed it for up to 12 steps, towards 0.12 eV/Å. Atoms tagged 0 stayed where the potentials put them, and those tagged 2 moved as one body. The undoped stacks' and crystalline oxides' values were calculated beforehand in the DFT code, with the same PAW files. A threshold shift is the vacuum step of a blank, which is the same stack with a layer of HfO₂, less this stack's.", "check_against_measurements": "This method missed its check: for six elements, differences between mean shifts were 0.32 V off, where 0.25 was allowed and predicting no change gives 0.44. That supports a large change's direction, and not its size. The other quantities are unchecked. No measured shift was compared for B. No measured shift was compared for Bi.", "limits": "There is no silicon channel, gate metal or fixed charge, and the layer was put at the interface by hand. The potentials have no explicit long-range electrostatics. PET-MAD's energies favour large dipoles more than r²SCAN's do, so it probably exaggerates differences between layers. The slab's free faces can set its gap. The melt's height is fixed by an assumed volume for each oxide, which the added thickness mostly repeats.", "note": "This is one small glass. Its step scatters from glass to glass by 0.6 to 1.2 V, depending on the layer, so only the mean of many is a prediction. A state's shares are as the DFT code divides it among the atoms, and another division would give other shares.", "zero_of_the_shifts": "The blank only adds HfO₂ to HfO₂, which should shift nothing, yet its vacuum step lies 0.26 ± 0.05 V from that of the stack with no layer, for an unknown cause. So the zero of these shifts is unsure by about that much, and those from the blank were mostly more negative than the measured ones.", "threshold_shift_of_all_cells_V": {"mean": -0.601, "standard_error": 0.066, "cells": 128, "mean_from_the_stack_with_no_layer": -0.336}, "r2SCAN": {"vacuum_step_hafnia_less_silica_eV": -0.878, "slab_gap_eV": 3.243, "highest_filled_state_shares": {"O": 0.86, "Si": 0.0, "Hf": 0.04, "B": 0.0, "Bi": 0.1}, "lowest_empty_state_shares": {"O": 0.42, "Si": 0.01, "Hf": 0.17, "B": 0.01, "Bi": 0.4}, "threshold_shift_V": 0.104, "largest_force_left_eV_per_angstrom": 0.059, "dopants": {"B": {"effective_coordination_number": 2.96, "oxygen_bond_angstrom": 1.372, "share_of_its_oxygens_on_Si": 0.27, "share_of_its_oxygens_on_Hf": 0.36}, "Bi": {"effective_coordination_number": 3.02, "oxygen_bond_angstrom": 2.133, "share_of_its_oxygens_on_Si": 0.45, "share_of_its_oxygens_on_Hf": 0.27}}, "Si_O_Si_bridges": 43, "oxygens_on_one_Si": 10, "O_O_bonds": 0}, "structure_from_the_learned_potentials": {"cell_angstrom": [10.5, 10.5, 29.0], "elements": "O O O O O O Si O O O O Si O Si O O O O O O Si Si O O O Si O O Si Si O O Si O O O Si Si O O O Si O Si O Si O O O O O Si Si Si O O Si Si O Si O Si O Si O O O Si O O O Si O O O Hf O O O Hf Hf Hf O O O Hf Hf O O O O O O O O O O O Hf O O Hf O Hf O Hf O O Hf Hf O O Hf O O Hf Hf Hf O O O O O Hf Hf Hf O O O O O O Hf O O O Hf Hf O O Hf Hf O O O O O O O O B O Bi Bi O O Bi O B B O O Bi B", "tags": "10001101011011010100010001101011110100110100101110011000110110110010001012112222121121221212222111111221211221212112211222212111121221121112221211111111111111111111", "positions_angstrom": [[3.606, 9.324, 12.616], [0.661, 9.747, 8.102], [6.392, 0.08, 5.838], [7.056, 6.276, 7.727], [7.497, 3.078, 11.576], [6.55, 4.435, 9.583], [3.548, 4.322, 8.349], [1.133, 0.693, 13.272], [1.014, 5.761, 5.479], [1.714, 9.525, 10.784], [5.574, 0.419, 12.869], [2.032, 4.522, 5.778], [2.434, 7.913, 8.92], [6.762, 9.684, 9.848], [0.21, 8.219, 5.984], [8.868, 2.252, 9.412], [8.786, 9.761, 6.827], [3.639, 5.523, 9.433], [6.623, 9.384, 8.252], [3.448, 2.837, 8.996], [7.683, 5.137, 8.658], [5.201, 9.434, 12.292], [4.848, 4.446, 7.38], [6.923, 8.059, 5.902], [3.56, 4.6, 5.126], [10.273, 6.336, 9.475], [4.942, 3.463, 11.545], [0.083, 6.417, 7.891], [1.943, 9.476, 9.147], [8.781, 2.547, 7.852], [7.881, 8.664, 10.362], [2.785, 7.171, 11.398], [10.056, 0.426, 12.877], [6.006, 8.145, 12.883], [0.452, 0.403, 5.724], [1.357, 8.362, 13.354], [10.4, 6.648, 6.281], [6.131, 1.59, 6.405], [1.156, 5.673, 9.995], [8.442, 7.247, 12.459], [1.228, 3.154, 5.329], [9.063, 8.276, 11.376], [7.602, 1.926, 6.964], [0.953, 1.858, 6.29], [9.703, 9.505, 12.174], [5.069, 4.354, 5.773], [8.823, 5.67, 9.708], [5.379, 9.395, 10.651], [0.205, 5.58, 16.391], [2.431, 1.623, 6.9], [10.278, 2.245, 7.344], [9.905, 7.037, 16.493], [8.237, 1.845, 10.821], [3.51, 1.493, 8.092], [5.62, 2.829, 5.453], [5.017, 1.381, 7.558], [6.948, 6.801, 12.911], [6.336, 4.175, 11.19], [8.871, 6.285, 5.794], [2.515, 6.582, 9.916], [9.471, 1.503, 11.803], [7.275, 6.494, 6.136], [6.467, 5.616, 11.915], [2.29, 8.589, 12.023], [2.263, 4.556, 7.39], [8.531, 4.134, 7.72], [7.218, 0.66, 10.371], [10.399, 9.663, 6.657], [6.222, 5.468, 5.381], [3.064, 0.186, 8.901], [9.269, 0.549, 14.28], [7.186, 9.444, 6.716], [0.365, 6.199, 13.63], [4.009, 10.263, 23.861], [7.416, 9.21, 19.944], [9.209, 8.18, 19.73], [9.246, 2.617, 21.86], [7.506, 7.823, 23.816], [7.511, 10.266, 23.864], [5.757, 3.864, 23.444], [5.628, 2.624, 19.755], [7.508, 1.206, 22.339], [9.581, 1.777, 18.423], [8.328, 6.932, 16.736], [4.007, 2.57, 23.811], [0.431, 0.164, 18.759], [4.012, 6.45, 22.338], [9.259, 0.086, 22.05], [7.064, 3.941, 19.255], [4.006, 5.014, 23.869], [0.469, 9.203, 20.154], [2.252, 2.61, 21.859], [0.512, 5.01, 23.874], [9.254, 7.864, 21.858], [5.761, 0.087, 22.047], [8.999, 3.565, 14.898], [3.708, 2.907, 14.4], [9.214, 9.699, 18.289], [2.249, 2.786, 19.825], [7.629, 6.704, 19.9], [0.532, 3.923, 20.004], [5.761, 9.116, 23.436], [5.754, 2.614, 21.856], [3.959, 5.381, 17.983], [7.507, 5.015, 23.873], [9.055, 3.096, 19.697], [3.488, 0.063, 16.058], [0.502, 2.568, 23.814], [9.256, 3.865, 23.448], [5.696, 8.044, 19.657], [5.76, 5.335, 22.054], [3.876, 1.493, 20.243], [7.508, 6.454, 22.344], [3.994, 6.736, 20.226], [9.236, 4.738, 18.437], [2.262, 9.112, 23.436], [0.512, 6.448, 22.341], [7.381, 0.218, 18.353], [2.386, 6.541, 18.196], [2.268, 7.859, 21.852], [7.501, 2.572, 23.816], [4.016, 7.821, 23.809], [9.26, 5.338, 22.061], [2.26, 8.049, 19.709], [4.008, 1.201, 22.336], [0.608, 5.425, 18.568], [0.549, 6.633, 20.239], [6.725, 4.779, 16.354], [0.79, 1.361, 20.298], [0.517, 7.818, 23.808], [7.69, 0.954, 16.589], [2.26, 5.332, 22.051], [9.259, 9.117, 23.441], [5.79, 9.403, 17.978], [1.88, 3.85, 17.817], [0.51, 10.259, 23.867], [7.445, 5.618, 17.999], [4.015, 10.477, 17.987], [4.042, 3.941, 19.364], [2.257, 0.084, 22.048], [0.507, 1.2, 22.341], [2.258, 3.864, 23.444], [3.984, 9.202, 19.696], [5.761, 7.863, 21.852], [7.007, 6.219, 14.423], [3.947, 4.542, 16.17], [5.491, 1.432, 18.195], [10.365, 7.393, 18.034], [5.569, 6.551, 18.145], [5.536, 4.375, 14.392], [6.46, 5.148, 15.083], [2.044, 9.53, 18.171], [1.492, 0.112, 15.38], [3.976, 1.912, 12.54], [0.02, 7.945, 15.266], [2.182, 1.581, 18.081], [0.394, 4.26, 14.659], [7.455, 1.517, 20.108], [1.789, 2.607, 17.202], [0.562, 7.439, 14.054], [1.289, 2.294, 16.004], [10.21, 7.681, 10.392], [7.71, 1.887, 14.779], [4.385, 3.928, 15.01]]}, "structure_after_r2SCAN": {"cell_angstrom": [10.5, 10.5, 29.0], "elements": "O O O O O O Si O O O O Si O Si O O O O O O Si Si O O O Si O O Si Si O O Si O O O Si Si O O O Si O Si O Si O O O O O Si Si Si O O Si Si O Si O Si O Si O O O Si O O O Si O O O Hf O O O Hf Hf Hf O O O Hf Hf O O O O O O O O O O O Hf O O Hf O Hf O Hf O O Hf Hf O O Hf O O Hf Hf Hf O O O O O Hf Hf Hf O O O O O O Hf O O O Hf Hf O O Hf Hf O O O O O O O O B O Bi Bi O O Bi O B B O O Bi B", "tags": "10001101011011010100010001101011110100110100101110011000110110110010001012112222121121221212222111111221211221212112211222212111121221121112221211111111111111111111", "positions_angstrom": [[3.588, 9.344, 12.586], [0.661, 9.747, 8.102], [6.392, 0.08, 5.838], [7.056, 6.276, 7.727], [7.451, 3.078, 11.54], [6.537, 4.402, 9.524], [3.548, 4.322, 8.349], [1.154, 0.643, 13.085], [1.014, 5.761, 5.479], [1.694, 9.508, 10.74], [5.576, 0.405, 12.806], [2.032, 4.522, 5.778], [2.44, 7.909, 8.88], [6.726, 9.684, 9.839], [0.21, 8.219, 5.984], [8.86, 2.237, 9.402], [8.786, 9.761, 6.827], [3.649, 5.529, 9.419], [6.623, 9.384, 8.252], [3.448, 2.837, 8.996], [7.683, 5.137, 8.658], [5.182, 9.418, 12.261], [4.848, 4.446, 7.38], [6.923, 8.059, 5.902], [3.56, 4.6, 5.126], [10.272, 6.316, 9.471], [4.881, 3.424, 11.406], [0.083, 6.417, 7.891], [1.949, 9.469, 9.118], [8.781, 2.547, 7.852], [7.846, 8.671, 10.352], [2.825, 7.185, 11.357], [10.059, 0.389, 12.786], [5.964, 8.119, 12.846], [0.452, 0.403, 5.724], [1.355, 8.349, 13.277], [10.4, 6.648, 6.281], [6.131, 1.59, 6.405], [1.167, 5.677, 9.99], [8.386, 7.198, 12.401], [1.228, 3.154, 5.329], [9.024, 8.24, 11.344], [7.602, 1.926, 6.964], [0.953, 1.858, 6.29], [9.677, 9.459, 12.135], [5.069, 4.354, 5.773], [8.827, 5.639, 9.714], [5.338, 9.37, 10.618], [0.132, 5.46, 16.102], [2.431, 1.623, 6.9], [10.278, 2.245, 7.344], [9.817, 6.905, 16.241], [8.18, 1.841, 10.788], [3.51, 1.493, 8.092], [5.62, 2.829, 5.453], [5.017, 1.381, 7.558], [6.88, 6.759, 12.824], [6.276, 4.152, 11.122], [8.871, 6.285, 5.794], [2.525, 6.59, 9.888], [9.41, 1.463, 11.754], [7.275, 6.494, 6.136], [6.368, 5.625, 11.788], [2.296, 8.593, 11.971], [2.263, 4.556, 7.39], [8.531, 4.134, 7.72], [7.146, 0.676, 10.329], [10.399, 9.663, 6.657], [6.222, 5.468, 5.381], [3.064, 0.186, 8.901], [9.338, 0.522, 14.215], [7.186, 9.444, 6.716], [0.396, 6.16, 13.378], [3.978, 10.084, 23.541], [7.351, 9.033, 19.639], [9.158, 8.032, 19.434], [9.214, 2.438, 21.539], [7.474, 7.644, 23.495], [7.48, 10.087, 23.543], [5.725, 3.686, 23.123], [5.603, 2.462, 19.449], [7.476, 1.027, 22.018], [9.648, 1.679, 18.066], [8.247, 6.805, 16.519], [3.975, 2.392, 23.49], [0.387, 0.008, 18.451], [3.98, 6.272, 22.017], [9.227, -0.092, 21.729], [7.047, 3.765, 18.99], [3.974, 4.835, 23.549], [0.42, 9.049, 19.85], [2.22, 2.432, 21.538], [0.48, 4.831, 23.553], [9.222, 7.686, 21.538], [5.729, -0.091, 21.726], [8.967, 3.546, 14.53], [3.616, 2.835, 14.174], [9.16, 9.573, 18.007], [2.217, 2.628, 19.52], [7.602, 6.529, 19.632], [0.521, 3.779, 19.711], [5.729, 8.937, 23.115], [5.723, 2.435, 21.535], [3.914, 5.269, 17.749], [7.475, 4.836, 23.553], [9.06, 2.912, 19.378], [3.488, -0.037, 15.796], [0.47, 2.389, 23.494], [9.224, 3.686, 23.128], [5.646, 7.875, 19.347], [5.728, 5.156, 21.733], [3.84, 1.302, 19.908], [7.477, 6.275, 22.023], [3.95, 6.533, 19.884], [9.209, 4.569, 18.151], [2.231, 8.934, 23.116], [0.481, 6.269, 22.021], [7.297, 0.032, 18.053], [2.331, 6.41, 17.889], [2.236, 7.681, 21.531], [7.469, 2.393, 23.496], [3.984, 7.642, 23.489], [9.228, 5.159, 21.741], [2.199, 7.896, 19.402], [3.977, 1.023, 22.016], [0.567, 5.271, 18.266], [0.533, 6.473, 19.932], [6.754, 4.519, 16.118], [0.755, 1.201, 19.985], [0.485, 7.64, 23.488], [7.65, 0.892, 16.365], [2.228, 5.154, 21.731], [9.228, 8.938, 23.121], [5.714, 9.23, 17.67], [1.859, 3.729, 17.518], [0.478, 10.081, 23.546], [7.412, 5.434, 17.757], [3.967, 10.342, 17.738], [4.019, 3.764, 19.062], [2.225, -0.094, 21.727], [0.476, 1.021, 22.02], [2.226, 3.685, 23.123], [3.939, 9.022, 19.417], [5.73, 7.684, 21.531], [6.911, 6.104, 14.298], [3.94, 4.488, 15.904], [5.459, 1.269, 17.898], [10.311, 7.25, 17.767], [5.555, 6.384, 17.853], [5.543, 4.174, 14.165], [6.442, 4.958, 14.881], [2.008, 9.381, 17.874], [1.487, 0.024, 15.17], [3.938, 1.829, 12.358], [-0.093, 7.851, 15.048], [2.14, 1.448, 17.762], [0.378, 4.184, 14.349], [7.442, 1.333, 19.778], [1.75, 2.493, 16.902], [0.526, 7.379, 13.875], [1.256, 2.206, 15.7], [10.18, 7.671, 10.357], [7.705, 1.824, 14.562], [4.351, 3.825, 14.772]]}, "run_times": ["melt and quench of 2 cells with the learned potential PET-MAD, 64 runs (164 atoms): 2,165 to 8,249 s each on 4 vCPUs (AMD EPYC, Intel Xeon).", "r²SCAN relaxation, 128 runs (164 atoms): 113 to 926 s each on 16 vCPUs (AMD EPYC, Intel Xeon).", "HSE06 single point, 4 runs (164 atoms): 850 to 1,168 s each on 16 vCPUs (Intel Xeon)."]}